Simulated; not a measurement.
{"formula": "PdPtAu2", "space_group": "R3m", "property": "electric field gradients and quadrupole couplings", "method": {"name": "r²SCAN", "program": "our DFT code", "known_error": "These runs use's own PAW data, which differ from the ground state's."}, "notes": ["The gradients are for atoms at rest. Vzz is the tensor's principal value of largest size. A coupling is the size of eQVzz/h, for the isotope's tabulated quadrupole moment Q (Stone, IAEA, INDC(NDS)-0833, 2021). A site's number counts its element's sites in the structure's order.", "Spin–orbit coupling is left out, which can move the gradients at and beside Pt and Au. In our tests it moved some heavy elements' by next to nothing, and Bi's in Bi₂Se₃ by over half.", "We haven't compared a gradient at Pt with measurement, so the known error doesn't cover it."], "caution": "Some of these results are doubtful; see the notes after them.", "values": {"sites": {"Pd": {"Vzz_1e21_V_per_m2": -3.53, "asymmetry": 0.0, "isotope": "105Pd", "quadrupole_coupling_size_MHz": 56.4, "highest_NQR_line_MHz": 16.9}, "Pt": {"Vzz_1e21_V_per_m2": -7.94, "asymmetry": 0.0}, "Au1": {"Vzz_1e21_V_per_m2": -1.79, "asymmetry": 0.0, "Vzz_axis": "along c", "isotope": "197Au", "quadrupole_coupling_size_MHz": 23.7, "highest_NQR_line_MHz": 11.8}, "Au2": {"Vzz_1e21_V_per_m2": -1.3, "asymmetry": 0.0, "Vzz_axis": "along c", "isotope": "197Au", "quadrupole_coupling_size_MHz": 17.2, "highest_NQR_line_MHz": 8.58}}}, "structure": {"cell": {"a": 2.823, "c": 28.283}, "sites": [["Pd", "3a", 0, 0, 0], ["Pt", "3a", 0, 0, 0.1672], ["Au", "3a", 0, 0, 0.5844], ["Au", "3a", 0, 0, 0.7495]], "relaxed_in": "r²SCAN", "starting_structure": "a calculated one from the Alexandria database"}, "ground_state": {"method": "r²SCAN", "program": "our DFT code", "energy_above_hull_meV_per_atom": 67, "magnetic_order": "none"}, "notes_on_the_results": {"notes": ["By Löwdin's projections in our DFT code, Au1's d orbitals hold 9.74 electrons, and dxy + dx²−y² − (dxz + dyz)/2 − dz² is +0.01, with z along the axis of Vzz; Au2's d orbitals hold 9.74 electrons, and dxy + dx²−y² − (dxz + dyz)/2 − dz² is +0.01, with z along the axis of Vzz. These counts move charge from anions to cations, so they compare only between sites with like neighbours, and to about 0.03 electron. A positive imbalance makes Vzz more positive, but uneven p orbitals, which aren't counted, often outweigh it.", "The gradient at Pd and Pt is what is left of large parts that cancel. In our repeats of gradients over 0.3 × 10²¹ V/m² that passed our other checks, our DFT code's and VASP's sizes differed by over a quarter at 3 of 36 sites of Pd.", "The gradient at Au1 and Au2 is less sure than the known error says. Those of linear gold(I) were 11 to 38% too small, and those of square-planar gold(III) up to 1.9 mm/s off, most of all where the measured one is near zero.", "At Pd and Pt, a coarser mesh of k-points may change the gradient by up to a quarter, or by 0.04 × 10²¹ V/m² where it is small."]}, "run_times": {"this_property": ["Our DFT code, r²SCAN single point with electric field gradients (4 atoms, 16,000 k-points): 3.2 min on 4 vCPUs (Intel Xeon).", "Our DFT code, r²SCAN single point with electric field gradients on a coarser k-mesh as a check (4 atoms, 6,912 k-points): 43 s on 4 vCPUs (Intel Xeon).", "Our DFT code, r²SCAN single point (4 atoms, 3,456 k-points): 63 s on 4 vCPUs (Intel Xeon).", "Together these used 20 vCPU-minutes."]}}